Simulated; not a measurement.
{"formula": "GaTaO4", "space_group": "P2/c", "property": "band gap's change with temperature", "method": {"name": "the non-adiabatic theory of Allen, Heine and Cardona, with r²SCAN's electrons and harmonic phonons from displaced atoms in a supercell", "program": "VASP 6.6.1, with our DFT code for the Born charges and the electronic permittivity; UPET 0.3.1 for the learned potentials; phonopy 4.13.0 to test the phonons; and our own scripts for the force constants, the longest polar waves and Fröhlich's estimate", "known_error": "In our tests on tetrahedral group IV, III–V and II–VI semiconductors, 12 slopes near 300 K were typically 12% off measurement, mostly too gentle, and 15 zero-point shifts 40% off (most against the values in Miglio et al., arXiv:2011.12765), mostly too large in size, but other crystals may err far more: in LiH the method missed nearly all of the gap's measured fall from 0 to 300 K."}, "notes": ["Each shift, and each change of the cell, is from the static crystal, whose atoms are at rest. A band edge's shift is positive upward in energy. The edges' wave vectors are the ground state's, and a real or warm crystal may order its valleys otherwise. Excitons, spin–orbit coupling and the phonons' anharmonicity are left out.", "The phonons were calculated in one supercell, of 48 atoms and with one wave vector for its electrons, and interpolated to a mesh of 16×14×18, with a correction for longer polar waves.", "A broadening of the levels by 20 meV leaves the polar phonons' part of the slope unsure by about 20%, and usually too steep.", "With Ta, spin–orbit coupling can change an edge and its shift.", "Fröhlich's binding, αħω, is what the field of the polar phonons alone would give a carrier at its band edge, and is only for comparison. Its mass is the square of the mean of √m over directions and over the edge's bands, a polar phonon's energy from the edge.", "A band edge's k is in the reciprocal vectors of the cell that is given.", "The remaining notes are on the crystal's structure and ground state.", "In a wide-gap oxide of Ti, V, Nb, Ta, Mo or W, the gap in r²SCAN is typically 0 to 15% below the measured edge of absorption, by our tests."], "caution": "Some of these results are doubtful; see the notes after them.", "values": {"slope_at_300_K_meV_per_K": null, "zero_point_shift_meV": null, "shift_at_300_K_meV": null, "change_from_0_to_300_K_meV": null, "band_gap_at_300_K_in_r²SCAN_eV": null, "by_vibrations_at_a_fixed_lattice": {"slope_at_300_K_meV_per_K": -0.68, "zero_point_shift_meV": -514, "shift_at_300_K_meV": -619}, "valence_edge_at_a_fixed_lattice": {"at": "a point near k = (0.37, 0, −0.1)", "slope_at_300_K_meV_per_K": 0.49, "zero_point_shift_meV": 313, "shift_at_300_K_meV": 393}, "conduction_edge_at_a_fixed_lattice": {"at": "a point near k = (0.12, 0.01, −0.45)", "slope_at_300_K_meV_per_K": -0.18, "zero_point_shift_meV": -200, "shift_at_300_K_meV": -226}, "frohlich_coupling": {"hole": 3.6, "electron": 2.2}, "frohlich_binding_meV": {"hole": 297, "electron": 179}, "frohlich_mass_m_e": {"hole": 2.8, "electron": 1.0}, "mean_electronic_permittivity": 4.6, "mean_static_permittivity": 20.2, "mean_polar_phonon_meV": 82, "mean_phonon_meV": 49, "rms_displacement_along_one_axis_pm": {"O": {"0 K": 5.1, "300 K": 6.9}, "Ga": {"0 K": 3.5, "300 K": 6.2}, "Ta": {"0 K": 2.7, "300 K": 5.6}}}, "structure": {"cell": {"a": 4.595, "b": 5.574, "c": 4.966, "beta": 90.53}, "sites": [["Ga", "2e", 0, 0.1617, 0.25], ["Ta", "2f", 0.5, 0.6797, 0.25], ["O", "4g", 0.229, 0.1139, 0.9207], ["O", "4g", 0.2718, 0.386, 0.4194]], "relaxed_in": "r²SCAN", "starting_structure": "a calculated one from the Materials Cloud three-dimensional crystals database, as copied in the data set Massive Atomic Diversity"}, "ground_state": {"method": "r²SCAN", "program": "our DFT code", "energy_above_hull_meV_per_atom": 0, "band_gap_eV": 4.09, "band_gap_with_spin_orbit_eV": 4.08, "magnetic_order": "none"}, "notes_on_the_results": {"notes": ["The crystal distorts, or has imaginary modes at rest or under a slight strain, in the learned potential PET-OMAD, which relaxes the structure in place of DFT.", "The thermal expansion is left out, since in the learned potential PET-MAD, which relaxes the structure in place of DFT, the crystal's phonons, averaged over its pulls and pushes, have an imaginary mode of 31i cm⁻¹.", "It may be unstable, or turn so under a slight strain, but a potential can also invent such a mode.", "Without the expansion there are no totals, and the values at a fixed lattice aren't those of a real crystal.", "Halving that mesh moves the shifts at 0 and 300 K by 5 and 6 meV, and the slope by 0.01 meV/K.", "Another valley lies close to the valence edge, and may shift differently.", "In VASP's runs for the vibrations, the gap between the wave vectors of the ground state's edges is 4.08 eV before any shift."]}, "run_times": {"this_property": ["Our DFT code, r²SCAN single point (12 atoms, 72 k-points): 7 s on 4 vCPUs (AMD EPYC).", "Our DFT code, r²SCAN DFPT permittivity and Born charges with their ground state (12 atoms, 72 k-points, 288-point k-mesh for the field's response in a reduced basis): 48 s on 16 vCPUs (AMD EPYC).", "The learned potential PET-OMAD, relaxation, and quasi-harmonic phonons in supercells (12-atom unit cell): 2.1 min on 4 vCPUs (Intel Xeon).", "The learned potential PET-MAD, relaxation, and quasi-harmonic phonons in supercells (12-atom unit cell): 2.7 min on 4 vCPUs (Intel Xeon).", "Our DFT code, r²SCAN single point with band energies, 8 runs (12 atoms, 72 k-points): from 7 s (bands at 1 k-point) to 12 s (bands at 54 k-points) on 4 vCPUs, summing to 77 s."]}}